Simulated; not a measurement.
{"formula": "Ba2Sr2BiSbO", "space_group": "I4mm", "property": "infrared spectrum", "method": {"name": "r²SCAN+rVV10, from the harmonic vibrations at Γ and the Born charges, with the response to a field in r²SCAN", "program": "dft", "known_error": "In our tests of r²SCAN on 200 measured infrared and Raman lines of 41 crystals, half of the frequencies were within 1.6% and nine in ten within 7%, soft ones worst, but no intensity was compared with a measurement."}, "notes": ["By symmetry, the optical modes are B1, seen in Raman spectra alone; and 5A1 + 6E, seen in both Raman and infrared spectra.", "Only a few kinds of bond are examined in naming a mode's motion, so it may also stretch others.", "The lines are at their harmonic, transverse frequencies. Stability away from Γ wasn't calculated. Intensities are areas, averaged over directions and for a mole of the formula as it's written. A relative one has the largest as 100, and is null where symmetry forbids the line. Brackets give the direction of the field that is absorbed. Only the main shares of the kinetic energy are given.", "The remaining notes are on the crystal's structure and ground state.", "The ground state's two gaps alone don't show whether spin–orbit coupling has inverted the bands.", "Without spin–orbit coupling, the gap in r²SCAN+rVV10 of a compound of Pb, Bi or Po can be far wider than the real one, as it is in PbTe and Bi₂Te₃.", "With spin–orbit coupling a gap in r²SCAN+rVV10 is usually too narrow, unless the bands are inverted, so it needn't be nearer the real one than the gap without."], "caution": "Some of these results are doubtful; see the notes after them.", "structure": {"cell": {"a": 5.078, "c": 18.033}, "sites": [["Ba", "2a", 0, 0, 0], ["Ba", "2a", 0, 0, 0.3345], ["Sr", "4b", 0, 0.5, 0.1631], ["Bi", "2a", 0, 0, 0.798], ["Sb", "2a", 0, 0, 0.5322], ["O", "2a", 0, 0, 0.1591]], "relaxed_in": "r²SCAN+rVV10", "starting_structure": "a calculated one from the Open Quantum Materials Database"}, "values": {"infrared_active_lines": 11, "strongest_line_cm-1": 256, "its_intensity_km_per_mol": 1408, "total_intensity_km_per_mol": 2885, "highest_polar_longitudinal_frequency_cm-1": 293, "lines": [{"frequency_cm-1": 54, "symmetry": "E (⊥ c)", "relative_intensity": 0, "raman_active": true, "kinetic_energy": "Ba 44%, Bi 35%, Sb 19%"}, {"frequency_cm-1": 58, "symmetry": "A1 (∥ c)", "relative_intensity": 20, "raman_active": true, "kinetic_energy": "Ba 62%, O 16%, Bi 16%"}, {"frequency_cm-1": 77, "symmetry": "E (⊥ c)", "relative_intensity": 8, "raman_active": true, "kinetic_energy": "Ba 61%, Sr 27%"}, {"frequency_cm-1": 87, "symmetry": "A1 (∥ c)", "relative_intensity": 1, "raman_active": true, "kinetic_energy": "Ba 66%, Bi 28%"}, {"frequency_cm-1": 88, "symmetry": "E (⊥ c)", "relative_intensity": 10, "raman_active": true, "kinetic_energy": "Ba 41%, Bi 32%, Sr 26%"}, {"frequency_cm-1": 94, "symmetry": "B1", "relative_intensity": null, "raman_active": true, "kinetic_energy": "Sr 100%"}, {"frequency_cm-1": 96, "symmetry": "A1 (∥ c)", "relative_intensity": 2, "raman_active": true, "kinetic_energy": "Bi 29%, Ba 28%, Sb 27%"}, {"frequency_cm-1": 98, "symmetry": "E (⊥ c)", "relative_intensity": 24, "raman_active": true, "kinetic_energy": "Sb 61%, Sr 22%, Ba 17%"}, {"frequency_cm-1": 115, "symmetry": "A1 (∥ c)", "relative_intensity": 4, "raman_active": true, "kinetic_energy": "Sb 55%, Sr 33%"}, {"frequency_cm-1": 153, "symmetry": "E (⊥ c)", "relative_intensity": 3, "raman_active": true, "kinetic_energy": "Sr 97%"}, {"frequency_cm-1": 222, "symmetry": "A1 (∥ c)", "relative_intensity": 33, "raman_active": true, "kinetic_energy": "O 68%, Sr 25%"}, {"frequency_cm-1": 256, "symmetry": "E (⊥ c)", "relative_intensity": 100, "raman_active": true, "kinetic_energy": "O 96%", "motion": "stretches Sr–O"}]}, "ground_state": {"method": "r²SCAN+rVV10", "program": "dft", "energy_above_hull_meV_per_atom": 0, "magnetic_order": "none"}, "notes_on_the_results": {"notes": ["The Born charges, as means over directions and each element's atoms, are 2.56 for Ba, 2.30 for Sr, −3.17 for Bi, −3.38 for Sb and −3.16 for O.", "Spin–orbit coupling more than halves the gap in r²SCAN+rVV10, so these values, which leave it out, may be far off."]}, "run_times": {"this_property": ["r²SCAN+rVV10 finite-difference Γ-point phonons with their ground state (7 atoms, 243 k-points): 63 s on 16 vCPUs (AMD EPYC).", "r²SCAN DFPT permittivity and Born charges with their ground state (7 atoms, 243 k-points, further k-points of its own for the field's response): 2.0 min on 16 vCPUs (AMD EPYC).", "Together these used 49 vCPU-minutes."]}}